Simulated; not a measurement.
{"series": "A molecule breaks one of a surface atom's bonds (the proton's relay: none; the surface: Ge(100)-(2×1), with one H on each dimer atom; the site: 1; the bond: to *Ge (a back bond); the atom's end groups: F; the atom's bonds to the solid: 3)", "what_changes": "the etchant", "about": "These values are gathered from the members' own records, and the series may have further members that aren't given here. A pair of members is compared in the methods that have both. The methods disagree on it if two put it in opposite orders, each by more than any stated margin, and it's otherwise too close to tell if one is within that margin. Signs are counted likewise. A percentage is null where the mean size is within the margin. Agreement between methods doesn't show that they're right.", "quantities": [{"quantity": "the barrier from the lowest earlier minimum on the surface to the saddle, in eV", "methods_and_checks": [{"for": ["F₂"], "about": "Plane-wave PAW DFT on slabs in VASP 6.6.1, with no zero-point terms. A learned potential proposed the structures, r²SCAN+rVV10 converged them, and any other method is a single point on those. Where 17 saddles from the same search were set against experiments, mostly for small molecules on silicon and metals, r²SCAN+rVV10's energy from the gas was off by 0.38 eV on average (70% of their mean size), and too low in 16. Against seven measured activation energies of eliminations from silanes, halodisilanes and germanes in the gas, r²SCAN+rVV10 with zero-point terms was off by 0.18 eV on average (8%), and missed our mark on the changes between like reactions (0.28 eV off, or about 100% of their mean size). On those molecules ωB97M-V (7%) and CCSD(T) (5%) met our marks. The highest step of one atom's removal didn't predict the measured activation energies of eight whole etches of Si and SiO₂, and missed our mark. Three of those, all by halogens or their atoms, had a stage for which no path to a stable product was found, and the other five were off by 0.8 eV on average (about 80%). These checks, and any counts of repeated searches, are from calculations in our DFT code, another code. The quickest 26 of 28 steps that were searched afresh in both codes had the same sort of outcome, though in one a search found only a part of the path. Their r²SCAN+rVV10 barriers and other energies differed by a mean 0.018 eV (under 2%), and by at most 0.05 eV but for two reaction energies (0.13 and 0.28 eV), whose searches probably found different products. The other 2 weren't compared. RPBE has no dispersion term, so can put a state that dispersion binds, as it does a large adsorbed molecule, far too high. The methods' agreement is therefore also counted without it."}, {"for": ["HCl", "HF", "H₂O"], "about": "Plane-wave PAW DFT on slabs in VASP 6.6.1, with no zero-point terms. A learned potential proposed the structures, r²SCAN+rVV10 converged them, and any other method is a single point on those. Where 17 saddles from the same search were set against experiments, mostly for small molecules on silicon and metals, r²SCAN+rVV10's energy from the gas was off by 0.38 eV on average (70% of their mean size), and too low in 16. Against seven measured activation energies of eliminations from silanes, halodisilanes and germanes in the gas, r²SCAN+rVV10 with zero-point terms was off by 0.18 eV on average (8%), and missed our mark on the changes between like reactions (0.28 eV off, or about 100% of their mean size). On those molecules ωB97M-V (7%) and CCSD(T) (5%) met our marks. The highest step of one atom's removal didn't predict the measured activation energies of eight whole etches of Si and SiO₂, and missed our mark. Three of those, all by halogens or their atoms, had a stage for which no path to a stable product was found, and the other five were off by 0.8 eV on average (about 80%). These checks, and any counts of repeated searches, are from calculations in our DFT code, another code. The quickest 26 of 28 steps that were searched afresh in both codes had the same sort of outcome, though in one a search found only a part of the path. Their r²SCAN+rVV10 barriers and other energies differed by a mean 0.018 eV (under 2%), and by at most 0.05 eV but for two reaction energies (0.13 and 0.28 eV), whose searches probably found different products. The other 2 weren't compared. RPBE has no dispersion term, so can put a state that dispersion binds, as it does a large adsorbed molecule, far too high. The methods' agreement is therefore also counted without it. A value “on a cluster” is a hybrid's on the slab, corrected to the named method on a cluster that is cut from it, and so isn't independent of that hybrid's."}], "members": [{"member": "F₂", "note": "No path was found. A search for the etchant's first reaction there has a record of its own."}, {"member": "HCl", "r²SCAN+rVV10": 1.51, "HSE06-D3(BJ)": 1.63, "rev-vdW-DF2": 1.42, "RPBE": 1.69, "ωB97M-V on a cluster": 1.76}, {"member": "HF", "r²SCAN+rVV10": 1.7, "HSE06-D3(BJ)": 1.87, "rev-vdW-DF2": 1.63, "RPBE": 1.71, "ωB97M-V on a cluster": 1.93}, {"member": "H₂O", "r²SCAN+rVV10": 1.61, "HSE06-D3(BJ)": 1.76, "rev-vdW-DF2": 1.58, "RPBE": 1.7, "ωB97M-V on a cluster": 1.81}], "agreement": {"margin": 0.03, "all methods but RPBE and ωB97M-V on a cluster": {"on_each_member's_sign": {"agree": 3, "disagree": 0}, "on_each_pair's_order": {"agree": 3, "disagree": 0}}, "all methods": {"on_each_member's_sign": {"agree": 3, "disagree": 0}, "on_each_pair's_order": {"agree": 0, "disagree": 0, "too_close_to_tell": 3}}, "HSE06-D3(BJ) against r²SCAN+rVV10": {"on_each_member's_sign": {"agree": 3, "disagree": 0}, "on_each_pair's_order": {"agree": 3, "disagree": 0}, "mean_difference": 0.147, "mean_absolute_difference_as_percent_of_the_mean_size": 9.1, "mean_absolute_difference_in_changes_between_members_as_percent_of_their_mean_size": 26.3}, "rev-vdW-DF2 against r²SCAN+rVV10": {"on_each_member's_sign": {"agree": 3, "disagree": 0}, "on_each_pair's_order": {"agree": 3, "disagree": 0}, "mean_difference": -0.0633, "mean_absolute_difference_as_percent_of_the_mean_size": 3.9, "mean_absolute_difference_in_changes_between_members_as_percent_of_their_mean_size": 31.6}, "RPBE against r²SCAN+rVV10": {"on_each_member's_sign": {"agree": 3, "disagree": 0}, "on_each_pair's_order": {"agree": 0, "disagree": 0, "too_close_to_tell": 3}, "mean_difference": 0.0933, "mean_absolute_difference_as_percent_of_the_mean_size": 5.8, "mean_absolute_difference_in_changes_between_members_as_percent_of_their_mean_size": 89.5}, "ωB97M-V on a cluster against r²SCAN+rVV10": {"on_each_member's_sign": {"agree": 3, "disagree": 0}, "on_each_pair's_order": {"agree": 3, "disagree": 0}, "mean_difference": 0.227, "mean_absolute_difference_as_percent_of_the_mean_size": 14.1, "mean_absolute_difference_in_changes_between_members_as_percent_of_their_mean_size": 26.3}}}, {"quantity": "the largest rise on the whole way from the reactants to the products, any desorption included, in eV", "methods_and_checks": [{"for": ["F₂"], "about": "Plane-wave PAW DFT on slabs in VASP 6.6.1, with no zero-point terms. A learned potential proposed the structures, r²SCAN+rVV10 converged them, and any other method is a single point on those. Where 17 saddles from the same search were set against experiments, mostly for small molecules on silicon and metals, r²SCAN+rVV10's energy from the gas was off by 0.38 eV on average (70% of their mean size), and too low in 16. Against seven measured activation energies of eliminations from silanes, halodisilanes and germanes in the gas, r²SCAN+rVV10 with zero-point terms was off by 0.18 eV on average (8%), and missed our mark on the changes between like reactions (0.28 eV off, or about 100% of their mean size). On those molecules ωB97M-V (7%) and CCSD(T) (5%) met our marks. The highest step of one atom's removal didn't predict the measured activation energies of eight whole etches of Si and SiO₂, and missed our mark. Three of those, all by halogens or their atoms, had a stage for which no path to a stable product was found, and the other five were off by 0.8 eV on average (about 80%). These checks, and any counts of repeated searches, are from calculations in our DFT code, another code. The quickest 26 of 28 steps that were searched afresh in both codes had the same sort of outcome, though in one a search found only a part of the path. Their r²SCAN+rVV10 barriers and other energies differed by a mean 0.018 eV (under 2%), and by at most 0.05 eV but for two reaction energies (0.13 and 0.28 eV), whose searches probably found different products. The other 2 weren't compared. RPBE has no dispersion term, so can put a state that dispersion binds, as it does a large adsorbed molecule, far too high. The methods' agreement is therefore also counted without it."}, {"for": ["HCl", "HF", "H₂O"], "about": "Plane-wave PAW DFT on slabs in VASP 6.6.1, with no zero-point terms. A learned potential proposed the structures, r²SCAN+rVV10 converged them, and any other method is a single point on those. Where 17 saddles from the same search were set against experiments, mostly for small molecules on silicon and metals, r²SCAN+rVV10's energy from the gas was off by 0.38 eV on average (70% of their mean size), and too low in 16. Against seven measured activation energies of eliminations from silanes, halodisilanes and germanes in the gas, r²SCAN+rVV10 with zero-point terms was off by 0.18 eV on average (8%), and missed our mark on the changes between like reactions (0.28 eV off, or about 100% of their mean size). On those molecules ωB97M-V (7%) and CCSD(T) (5%) met our marks. The highest step of one atom's removal didn't predict the measured activation energies of eight whole etches of Si and SiO₂, and missed our mark. Three of those, all by halogens or their atoms, had a stage for which no path to a stable product was found, and the other five were off by 0.8 eV on average (about 80%). These checks, and any counts of repeated searches, are from calculations in our DFT code, another code. The quickest 26 of 28 steps that were searched afresh in both codes had the same sort of outcome, though in one a search found only a part of the path. Their r²SCAN+rVV10 barriers and other energies differed by a mean 0.018 eV (under 2%), and by at most 0.05 eV but for two reaction energies (0.13 and 0.28 eV), whose searches probably found different products. The other 2 weren't compared. RPBE has no dispersion term, so can put a state that dispersion binds, as it does a large adsorbed molecule, far too high. The methods' agreement is therefore also counted without it. A value “on a cluster” is a hybrid's on the slab, corrected to the named method on a cluster that is cut from it, and so isn't independent of that hybrid's."}], "members": [{"member": "F₂", "note": "No path was found. A search for the etchant's first reaction there has a record of its own."}, {"member": "HCl", "r²SCAN+rVV10": 1.51, "HSE06-D3(BJ)": 1.63, "rev-vdW-DF2": 1.42, "RPBE": 1.73, "ωB97M-V on a cluster": 1.76}, {"member": "HF", "r²SCAN+rVV10": 1.7, "HSE06-D3(BJ)": 1.87, "rev-vdW-DF2": 1.63, "RPBE": 1.71, "ωB97M-V on a cluster": 1.93}, {"member": "H₂O", "r²SCAN+rVV10": 1.61, "HSE06-D3(BJ)": 1.76, "rev-vdW-DF2": 1.58, "RPBE": 1.7, "ωB97M-V on a cluster": 1.81}], "agreement": {"margin": 0.03, "all methods but RPBE and ωB97M-V on a cluster": {"on_each_member's_sign": {"agree": 3, "disagree": 0}, "on_each_pair's_order": {"agree": 3, "disagree": 0}}, "all methods": {"on_each_member's_sign": {"agree": 3, "disagree": 0}, "on_each_pair's_order": {"agree": 0, "disagree": 0, "too_close_to_tell": 3}}, "HSE06-D3(BJ) against r²SCAN+rVV10": {"on_each_member's_sign": {"agree": 3, "disagree": 0}, "on_each_pair's_order": {"agree": 3, "disagree": 0}, "mean_difference": 0.147, "mean_absolute_difference_as_percent_of_the_mean_size": 9.1, "mean_absolute_difference_in_changes_between_members_as_percent_of_their_mean_size": 26.3}, "rev-vdW-DF2 against r²SCAN+rVV10": {"on_each_member's_sign": {"agree": 3, "disagree": 0}, "on_each_pair's_order": {"agree": 3, "disagree": 0}, "mean_difference": -0.0633, "mean_absolute_difference_as_percent_of_the_mean_size": 3.9, "mean_absolute_difference_in_changes_between_members_as_percent_of_their_mean_size": 31.6}, "RPBE against r²SCAN+rVV10": {"on_each_member's_sign": {"agree": 3, "disagree": 0}, "on_each_pair's_order": {"agree": 0, "disagree": 0, "too_close_to_tell": 3}, "mean_difference": 0.107, "mean_absolute_difference_as_percent_of_the_mean_size": 6.6, "mean_absolute_difference_in_changes_between_members_as_percent_of_their_mean_size": 110.5}, "ωB97M-V on a cluster against r²SCAN+rVV10": {"on_each_member's_sign": {"agree": 3, "disagree": 0}, "on_each_pair's_order": {"agree": 3, "disagree": 0}, "mean_difference": 0.227, "mean_absolute_difference_as_percent_of_the_mean_size": 14.1, "mean_absolute_difference_in_changes_between_members_as_percent_of_their_mean_size": 26.3}}}, {"quantity": "the saddle's energy from the gas, in eV", "methods_and_checks": [{"for": ["F₂"], "about": "Plane-wave PAW DFT on slabs in VASP 6.6.1, with no zero-point terms. A learned potential proposed the structures, r²SCAN+rVV10 converged them, and any other method is a single point on those. Where 17 saddles from the same search were set against experiments, mostly for small molecules on silicon and metals, r²SCAN+rVV10's energy from the gas was off by 0.38 eV on average (70% of their mean size), and too low in 16. Against seven measured activation energies of eliminations from silanes, halodisilanes and germanes in the gas, r²SCAN+rVV10 with zero-point terms was off by 0.18 eV on average (8%), and missed our mark on the changes between like reactions (0.28 eV off, or about 100% of their mean size). On those molecules ωB97M-V (7%) and CCSD(T) (5%) met our marks. The highest step of one atom's removal didn't predict the measured activation energies of eight whole etches of Si and SiO₂, and missed our mark. Three of those, all by halogens or their atoms, had a stage for which no path to a stable product was found, and the other five were off by 0.8 eV on average (about 80%). These checks, and any counts of repeated searches, are from calculations in our DFT code, another code. The quickest 26 of 28 steps that were searched afresh in both codes had the same sort of outcome, though in one a search found only a part of the path. Their r²SCAN+rVV10 barriers and other energies differed by a mean 0.018 eV (under 2%), and by at most 0.05 eV but for two reaction energies (0.13 and 0.28 eV), whose searches probably found different products. The other 2 weren't compared. RPBE has no dispersion term, so can put a state that dispersion binds, as it does a large adsorbed molecule, far too high. The methods' agreement is therefore also counted without it."}, {"for": ["HCl", "HF", "H₂O"], "about": "Plane-wave PAW DFT on slabs in VASP 6.6.1, with no zero-point terms. A learned potential proposed the structures, r²SCAN+rVV10 converged them, and any other method is a single point on those. Where 17 saddles from the same search were set against experiments, mostly for small molecules on silicon and metals, r²SCAN+rVV10's energy from the gas was off by 0.38 eV on average (70% of their mean size), and too low in 16. Against seven measured activation energies of eliminations from silanes, halodisilanes and germanes in the gas, r²SCAN+rVV10 with zero-point terms was off by 0.18 eV on average (8%), and missed our mark on the changes between like reactions (0.28 eV off, or about 100% of their mean size). On those molecules ωB97M-V (7%) and CCSD(T) (5%) met our marks. The highest step of one atom's removal didn't predict the measured activation energies of eight whole etches of Si and SiO₂, and missed our mark. Three of those, all by halogens or their atoms, had a stage for which no path to a stable product was found, and the other five were off by 0.8 eV on average (about 80%). These checks, and any counts of repeated searches, are from calculations in our DFT code, another code. The quickest 26 of 28 steps that were searched afresh in both codes had the same sort of outcome, though in one a search found only a part of the path. Their r²SCAN+rVV10 barriers and other energies differed by a mean 0.018 eV (under 2%), and by at most 0.05 eV but for two reaction energies (0.13 and 0.28 eV), whose searches probably found different products. The other 2 weren't compared. RPBE has no dispersion term, so can put a state that dispersion binds, as it does a large adsorbed molecule, far too high. The methods' agreement is therefore also counted without it. A value “on a cluster” is a hybrid's on the slab, corrected to the named method on a cluster that is cut from it, and so isn't independent of that hybrid's."}], "members": [{"member": "F₂", "note": "No path was found. A search for the etchant's first reaction there has a record of its own."}, {"member": "HCl", "r²SCAN+rVV10": 1.09, "HSE06-D3(BJ)": 1.2, "rev-vdW-DF2": 1.03, "RPBE": 1.73, "ωB97M-V on a cluster": 1.35}, {"member": "HF", "r²SCAN+rVV10": 1.14, "HSE06-D3(BJ)": 1.38, "rev-vdW-DF2": 1.12, "RPBE": 1.51, "ωB97M-V on a cluster": 1.42}, {"member": "H₂O", "r²SCAN+rVV10": 1.15, "HSE06-D3(BJ)": 1.35, "rev-vdW-DF2": 1.16, "RPBE": 1.64, "ωB97M-V on a cluster": 1.39}], "agreement": {"margin": 0.03, "all methods but RPBE and ωB97M-V on a cluster": {"on_each_member's_sign": {"agree": 3, "disagree": 0}, "on_each_pair's_order": {"agree": 2, "disagree": 0, "too_close_to_tell": 1}}, "all methods": {"on_each_member's_sign": {"agree": 3, "disagree": 0}, "on_each_pair's_order": {"agree": 0, "disagree": 2, "too_close_to_tell": 1}}, "HSE06-D3(BJ) against r²SCAN+rVV10": {"on_each_member's_sign": {"agree": 3, "disagree": 0}, "on_each_pair's_order": {"agree": 2, "disagree": 0, "too_close_to_tell": 1}, "mean_difference": 0.183, "mean_absolute_difference_as_percent_of_the_mean_size": 16.3, "mean_absolute_difference_in_changes_between_members_as_percent_of_their_mean_size": 216.7}, "rev-vdW-DF2 against r²SCAN+rVV10": {"on_each_member's_sign": {"agree": 3, "disagree": 0}, "on_each_pair's_order": {"agree": 2, "disagree": 0, "too_close_to_tell": 1}, "mean_difference": -0.0233, "mean_absolute_difference_as_percent_of_the_mean_size": 2.7, "mean_absolute_difference_in_changes_between_members_as_percent_of_their_mean_size": 116.7}, "RPBE against r²SCAN+rVV10": {"on_each_member's_sign": {"agree": 3, "disagree": 0}, "on_each_pair's_order": {"agree": 0, "disagree": 2, "too_close_to_tell": 1}, "mean_difference": 0.5, "mean_absolute_difference_as_percent_of_the_mean_size": 44.4, "mean_absolute_difference_in_changes_between_members_as_percent_of_their_mean_size": 450.0}, "ωB97M-V on a cluster against r²SCAN+rVV10": {"on_each_member's_sign": {"agree": 3, "disagree": 0}, "on_each_pair's_order": {"agree": 2, "disagree": 0, "too_close_to_tell": 1}, "mean_difference": 0.26, "mean_absolute_difference_as_percent_of_the_mean_size": 23.1, "mean_absolute_difference_in_changes_between_members_as_percent_of_their_mean_size": 66.7}}}, {"quantity": "the reaction energy, in eV", "methods_and_checks": [{"for": ["F₂"], "about": "Plane-wave PAW DFT on slabs in VASP 6.6.1, with no zero-point terms. A learned potential proposed the structures, r²SCAN+rVV10 converged them, and any other method is a single point on those. Where 17 saddles from the same search were set against experiments, mostly for small molecules on silicon and metals, r²SCAN+rVV10's energy from the gas was off by 0.38 eV on average (70% of their mean size), and too low in 16. Against seven measured activation energies of eliminations from silanes, halodisilanes and germanes in the gas, r²SCAN+rVV10 with zero-point terms was off by 0.18 eV on average (8%), and missed our mark on the changes between like reactions (0.28 eV off, or about 100% of their mean size). On those molecules ωB97M-V (7%) and CCSD(T) (5%) met our marks. The highest step of one atom's removal didn't predict the measured activation energies of eight whole etches of Si and SiO₂, and missed our mark. Three of those, all by halogens or their atoms, had a stage for which no path to a stable product was found, and the other five were off by 0.8 eV on average (about 80%). These checks, and any counts of repeated searches, are from calculations in our DFT code, another code. The quickest 26 of 28 steps that were searched afresh in both codes had the same sort of outcome, though in one a search found only a part of the path. Their r²SCAN+rVV10 barriers and other energies differed by a mean 0.018 eV (under 2%), and by at most 0.05 eV but for two reaction energies (0.13 and 0.28 eV), whose searches probably found different products. The other 2 weren't compared. RPBE has no dispersion term, so can put a state that dispersion binds, as it does a large adsorbed molecule, far too high. The methods' agreement is therefore also counted without it."}, {"for": ["HCl", "HF", "H₂O"], "about": "Plane-wave PAW DFT on slabs in VASP 6.6.1, with no zero-point terms. A learned potential proposed the structures, r²SCAN+rVV10 converged them, and any other method is a single point on those. Where 17 saddles from the same search were set against experiments, mostly for small molecules on silicon and metals, r²SCAN+rVV10's energy from the gas was off by 0.38 eV on average (70% of their mean size), and too low in 16. Against seven measured activation energies of eliminations from silanes, halodisilanes and germanes in the gas, r²SCAN+rVV10 with zero-point terms was off by 0.18 eV on average (8%), and missed our mark on the changes between like reactions (0.28 eV off, or about 100% of their mean size). On those molecules ωB97M-V (7%) and CCSD(T) (5%) met our marks. The highest step of one atom's removal didn't predict the measured activation energies of eight whole etches of Si and SiO₂, and missed our mark. Three of those, all by halogens or their atoms, had a stage for which no path to a stable product was found, and the other five were off by 0.8 eV on average (about 80%). These checks, and any counts of repeated searches, are from calculations in our DFT code, another code. The quickest 26 of 28 steps that were searched afresh in both codes had the same sort of outcome, though in one a search found only a part of the path. Their r²SCAN+rVV10 barriers and other energies differed by a mean 0.018 eV (under 2%), and by at most 0.05 eV but for two reaction energies (0.13 and 0.28 eV), whose searches probably found different products. The other 2 weren't compared. RPBE has no dispersion term, so can put a state that dispersion binds, as it does a large adsorbed molecule, far too high. The methods' agreement is therefore also counted without it. A value “on a cluster” is a hybrid's on the slab, corrected to the named method on a cluster that is cut from it, and so isn't independent of that hybrid's."}], "members": [{"member": "F₂", "note": "Its own record lists a doubt. A search for the etchant's first reaction there has a record of its own.", "r²SCAN+rVV10": -5.99, "HSE06-D3(BJ)": -5.69, "rev-vdW-DF2": -5.66, "RPBE": -5.1}, {"member": "HCl", "r²SCAN+rVV10": -0.17, "HSE06-D3(BJ)": -0.07, "rev-vdW-DF2": -0.11, "RPBE": 0.36, "ωB97M-V on a cluster": -0.1}, {"member": "HF", "r²SCAN+rVV10": -0.01, "HSE06-D3(BJ)": 0.21, "rev-vdW-DF2": 0.1, "RPBE": 0.43, "ωB97M-V on a cluster": 0.07}, {"member": "H₂O", "r²SCAN+rVV10": 0.29, "HSE06-D3(BJ)": 0.48, "rev-vdW-DF2": 0.38, "RPBE": 0.78, "ωB97M-V on a cluster": 0.38}], "agreement": {"margin": 0.03, "all methods but RPBE and ωB97M-V on a cluster": {"on_each_member's_sign": {"agree": 3, "disagree": 0, "too_close_to_tell": 1}, "on_each_pair's_order": {"agree": 6, "disagree": 0}}, "all methods": {"on_each_member's_sign": {"agree": 2, "disagree": 1, "too_close_to_tell": 1}, "on_each_pair's_order": {"agree": 6, "disagree": 0}}, "HSE06-D3(BJ) against r²SCAN+rVV10": {"on_each_member's_sign": {"agree": 3, "disagree": 0, "too_close_to_tell": 1}, "on_each_pair's_order": {"agree": 6, "disagree": 0}, "mean_difference": 0.202, "mean_absolute_difference_as_percent_of_the_mean_size": 12.5, "mean_absolute_difference_in_changes_between_members_as_percent_of_their_mean_size": 3.3}, "rev-vdW-DF2 against r²SCAN+rVV10": {"on_each_member's_sign": {"agree": 3, "disagree": 0, "too_close_to_tell": 1}, "on_each_pair's_order": {"agree": 6, "disagree": 0}, "mean_difference": 0.148, "mean_absolute_difference_as_percent_of_the_mean_size": 9.1, "mean_absolute_difference_in_changes_between_members_as_percent_of_their_mean_size": 4.4}, "RPBE against r²SCAN+rVV10": {"on_each_member's_sign": {"agree": 2, "disagree": 1, "too_close_to_tell": 1}, "on_each_pair's_order": {"agree": 6, "disagree": 0}, "mean_difference": 0.588, "mean_absolute_difference_as_percent_of_the_mean_size": 36.4, "mean_absolute_difference_in_changes_between_members_as_percent_of_their_mean_size": 7.3}, "ωB97M-V on a cluster against r²SCAN+rVV10": {"on_each_member's_sign": {"agree": 2, "disagree": 0, "too_close_to_tell": 1}, "on_each_pair's_order": {"agree": 3, "disagree": 0}, "mean_difference": 0.08, "mean_absolute_difference_as_percent_of_the_mean_size": 51.1, "mean_absolute_difference_in_changes_between_members_as_percent_of_their_mean_size": 4.3}}}, {"quantity": "the adsorption energy, in eV", "methods_and_checks": ["Plane-wave PAW DFT on slabs in VASP 6.6.1, with no zero-point terms. A learned potential proposed the structures, r²SCAN+rVV10 converged them, and any other method is a single point on those. Where 17 saddles from the same search were set against experiments, mostly for small molecules on silicon and metals, r²SCAN+rVV10's energy from the gas was off by 0.38 eV on average (70% of their mean size), and too low in 16. Against seven measured activation energies of eliminations from silanes, halodisilanes and germanes in the gas, r²SCAN+rVV10 with zero-point terms was off by 0.18 eV on average (8%), and missed our mark on the changes between like reactions (0.28 eV off, or about 100% of their mean size). On those molecules ωB97M-V (7%) and CCSD(T) (5%) met our marks. The highest step of one atom's removal didn't predict the measured activation energies of eight whole etches of Si and SiO₂, and missed our mark. Three of those, all by halogens or their atoms, had a stage for which no path to a stable product was found, and the other five were off by 0.8 eV on average (about 80%). These checks, and any counts of repeated searches, are from calculations in our DFT code, another code. The quickest 26 of 28 steps that were searched afresh in both codes had the same sort of outcome, though in one a search found only a part of the path. Their r²SCAN+rVV10 barriers and other energies differed by a mean 0.018 eV (under 2%), and by at most 0.05 eV but for two reaction energies (0.13 and 0.28 eV), whose searches probably found different products. The other 2 weren't compared. RPBE has no dispersion term, so can put a state that dispersion binds, as it does a large adsorbed molecule, far too high. The methods' agreement is therefore also counted without it. A value “on a cluster” is a hybrid's on the slab, corrected to the named method on a cluster that is cut from it, and so isn't independent of that hybrid's."], "members": [{"member": "HCl", "r²SCAN+rVV10": -0.42, "HSE06-D3(BJ)": -0.43, "rev-vdW-DF2": -0.4, "RPBE": 0.03, "ωB97M-V on a cluster": -0.41}, {"member": "HF", "r²SCAN+rVV10": -0.56, "HSE06-D3(BJ)": -0.48, "rev-vdW-DF2": -0.51, "RPBE": -0.2, "ωB97M-V on a cluster": -0.51}, {"member": "H₂O", "r²SCAN+rVV10": -0.46, "HSE06-D3(BJ)": -0.41, "rev-vdW-DF2": -0.42, "RPBE": -0.06, "ωB97M-V on a cluster": -0.43}], "agreement": {"margin": 0.03, "all methods but RPBE and ωB97M-V on a cluster": {"on_each_member's_sign": {"agree": 3, "disagree": 0}, "on_each_pair's_order": {"agree": 2, "disagree": 0, "too_close_to_tell": 1}}, "all methods": {"on_each_member's_sign": {"agree": 2, "disagree": 0, "too_close_to_tell": 1}, "on_each_pair's_order": {"agree": 2, "disagree": 0, "too_close_to_tell": 1}}, "HSE06-D3(BJ) against r²SCAN+rVV10": {"on_each_member's_sign": {"agree": 3, "disagree": 0}, "on_each_pair's_order": {"agree": 2, "disagree": 0, "too_close_to_tell": 1}, "mean_difference": 0.04, "mean_absolute_difference_as_percent_of_the_mean_size": 9.7, "mean_absolute_difference_in_changes_between_members_as_percent_of_their_mean_size": 64.3}, "rev-vdW-DF2 against r²SCAN+rVV10": {"on_each_member's_sign": {"agree": 3, "disagree": 0}, "on_each_pair's_order": {"agree": 2, "disagree": 0, "too_close_to_tell": 1}, "mean_difference": 0.0367, "mean_absolute_difference_as_percent_of_the_mean_size": 7.6, "mean_absolute_difference_in_changes_between_members_as_percent_of_their_mean_size": 21.4}, "RPBE against r²SCAN+rVV10": {"on_each_member's_sign": {"agree": 2, "disagree": 0, "too_close_to_tell": 1}, "on_each_pair's_order": {"agree": 3, "disagree": 0}, "mean_difference": 0.403, "mean_absolute_difference_as_percent_of_the_mean_size": 84.0, "mean_absolute_difference_in_changes_between_members_as_percent_of_their_mean_size": 64.3}, "ωB97M-V on a cluster against r²SCAN+rVV10": {"on_each_member's_sign": {"agree": 3, "disagree": 0}, "on_each_pair's_order": {"agree": 2, "disagree": 0, "too_close_to_tell": 1}, "mean_difference": 0.03, "mean_absolute_difference_as_percent_of_the_mean_size": 6.3, "mean_absolute_difference_in_changes_between_members_as_percent_of_their_mean_size": 28.6}}}]}